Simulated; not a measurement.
{"formula": "Na4LiNi5O10", "space_group": "C2/m", "property": "effective masses", "method": {"name": "r²SCAN+U without spin–orbit coupling or phonons, as the bare bands' conductivity masses, averaged over each edge's carriers at 300 K", "program": "The DFT code and BoltzTraP2 26.3.1"}, "notes": ["A carrier's mass is the harmonic mean over directions.", "The distance to the next band is the least at one k-point, among the states within 0.1 eV of the edge.", "The moments are held in their order, which a real crystal may have lost at 300 K. Another order, even of nearly the same energy, can halve or double a heavy mass.", "Values are capped at 50 mₑ. A heavier mass is only rough, and the interpolation's noise can make it far too light.", "The calculated cell is nearly 10 copies of a smaller one. That folds the bands, so the next band can be the same one, brought from another wavevector.", "These masses can depend strongly on the U, and with the same U two codes differed by a quarter in one of our tests. Real carriers in such a crystal may hop as small polarons, which are left out.", "The remaining notes are on the crystal's structure and ground state.", "In our tests on oxides, the gap in r²SCAN with a U missed measured ones by 0.5 eV on average, and was about as often too wide as too narrow.", "r²SCAN+U can choose the wrong magnetic order, or give one to a crystal that really has none."], "caution": "Some of these results are doubtful; see the notes after them.", "structure": {"cell": {"a": 22.324, "b": 2.823, "c": 6.119, "beta": 95.9}, "sites": [["Na", "4i", 0.1994, 0, 0.5971], ["Na", "4i", 0.4013, 0, 0.2013], ["Li", "2a", 0, 0, 0], ["Ni", "2c", 0, 0, 0.5], ["Ni", "4i", 0.1994, 0, 0.0972], ["Ni", "4i", 0.4026, 0, 0.7056], ["O", "4i", 0.0959, 0, 0.5016], ["O", "4i", 0.098, 0, 0.0882], ["O", "4i", 0.297, 0, 0.1075], ["O", "4i", 0.3045, 0, 0.6987], ["O", "4i", 0.4973, 0, 0.7123]], "relaxed_in": "r²SCAN+U (U = 2.4 eV on Ni)", "starting_structure": "a calculated one from the Alexandria database"}, "values": {"electron_mass_mₑ": 3.0, "electron_masses_by_direction_mₑ": {"along b": 1.4, "along c": 3.2, "normal to the bc plane": "over 50"}, "electron_density_of_states_mass_mₑ": 4.4, "effective_density_of_conduction_states_at_300_K_per_cm3": 2.3e+20, "distance_to_the_next_conduction_band_of_its_spin_eV": 0.12, "hole_mass_mₑ": 3.1, "hole_masses_by_direction_mₑ": {"at 12° from [10−1]": 2.1, "along b": 2.6, "at 27° from the normal to the ab plane": 7.8}, "hole_density_of_states_mass_mₑ": 3.8, "effective_density_of_valence_states_at_300_K_per_cm3": 1.9e+20, "distance_to_the_next_valence_band_of_its_spin_eV": 0.01}, "ground_state": {"method": "r²SCAN+U", "program": "dft", "energy_above_hull_meV_per_atom": 13, "magnetic_order": "antiferromagnetic"}, "notes_on_the_results": {"notes": ["Electrons: 1.45 mₑ along b, 3.25 along c and 27000 normal to the bc plane, with a harmonic mean of 3.00. Their density-of-states mass, with all bands and valleys, is 4.38 mₑ. At the edge's own wavevector, the next band of its spin lies 0.15 eV higher. Among the states within 0.1 eV of the edge, that vertical distance falls to about 0.12 eV.", "The gap of these bands, 0.56 eV, is well under HSE06's, 2.06, but HSE06 can overstate the gaps of such compounds, so either may be the nearer.", "The real crystal may be a metal, without these band edges."], "on_the_method": {"known_error": "We have no test on magnets or on bands as narrow as its electrons' and holes', whose masses depend strongly on the functional and the U, and whose real carriers often hop as small polarons."}}, "run_times": {"this_property": ["r²SCAN+U single point with band energies, 9 runs (40 atoms, 120 k-points, spin-polarised): from 69 s (bands at 2 k-points) to 4.2 min (bands at 260 k-points) on 16 vCPUs (Intel Xeon), summing to 23 min.", "BoltzTraP2, band interpolation and Boltzmann transport (40 atoms, 18 bands, 578 irreducible k-points): 42 s on 4 vCPUs (AMD EPYC).", "Together these used 6.3 vCPU-hours."]}}